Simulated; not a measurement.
{"material": "amorphous Zr₀.₇Si₀.₃O₁.₂₂N₀.₅₂ on Ge", "family": "amorphous insulators on silicon, germanium and other cubic channels", "design": {"channel": "Ge", "host": "Zr", "guest": "Si", "share": 0.3, "nitrogen": 0.3}, "what": "band alignment of amorphous Zr₀.₇Si₀.₃O₁.₂₂N₀.₅₂ and Ge(001), as the mean of 10 stacks", "method": "A stack is periodic, with two abrupt interfaces on Ge(001), and has no native oxide, interlayer, hydrogen or fixed charge. The insulator has just enough extra anions to take the electrons of the faces' cut bonds. The insulator was melted and quenched between the faces by the learned potential PET-MAD, with every mass set to 25 u, under restraints that keep the channel whole, its back bonds free of anions, the anions apart and the film unpolarised. Then r²SCAN relaxed it for up to about eight steps at one k-point, with the channel's inner planes held, and lined up the two sides by the potentials at their atoms. The insulator's edges are medians over 6 cells of the glass alone, which PET-MAD quenched and r²SCAN relaxed. They are from PBE0 with 1/ε∞ of exact exchange, in one snapshot of PET-MAD's zero-point and 300 K vibrations. The channel's edges are HSE06's at r²SCAN's lattice, with the valence edge raised as spin–orbit coupling raises r²SCAN's. The code is our DFT code, but for the channel's lattice and spin–orbit shift and the glass's ε∞, which are VASP's. The optical permittivity is from r²SCAN in VASP.", "check_against_measurements": {"summary": "This method failed its check, against internal photoemission from one group on 12 channels and photoemission from seven groups on silicon. Between channels, a change in the insulator's conduction edge over the channel's valence edge was 0.68 eV off (root mean square), where 0.5 was allowed and predicting no change gives 0.70. A change of insulator was 0.69 eV off for electrons, against 0.64, and 0.87 for holes, against 0.92. Without silica, both were about twice as far off as predicting no change. Against internal photoemission, the conduction edges of insulators other than silica lay 0.5 eV too low on silicon, on average, and 0.5 eV too high on germanium. Barriers for holes were 0.7 eV too high on average, and Al₂O₃'s and HfO₂'s on silicon 0.9 to 2.3 eV too high. Nine of the alloy channels weren't compared, SiGe among them. The channel's gap, which the barrier for electrons subtracts, is unchecked, as are the density, the permittivity and the bonds.", "properties": {}}, "caveats": ["The potential feels no long-range field, and it sets where the ions near the interface end up, and so the interface's dipole. Melting eight pairs again in r²SCAN moved their mean barriers by up to 0.7 eV, and the standard errors leave that out.", "A stack has a gap if r²SCAN gives it over 0.3 eV at its one k-point. The others are averaged in, and the mean is unsound if they are the majority.", "By our own rule, a cell is partly crystallised if its cations' strongest Bragg peak is over half a perfect crystal's. Glassy ones have 0.15 to 0.4 of it, and some lie between.", "The hybrid's gaps of these glasses can miss those of real films by about 2 eV either way. Silica's is 9.9 eV against a measured 8.9 (Afanas'ev and Stesmans, 2000)."], "percent_of_stacks_with_a_gap": 50.0, "channel_gap_ev": 0.618, "values": {"electron_barrier_ev": 2.101, "hole_barrier_ev": 1.594, "insulator_gap_ev": 4.313, "density_g_cm3": 4.496, "optical_permittivity": 4.506}, "standard_errors_of_sampling": {"electron_barrier_ev": 0.139, "hole_barrier_ev": 0.15, "insulator_gap_ev": 0.11, "density_g_cm3": 0.039, "optical_permittivity": 0.069}, "standard_deviation_between_stacks_ev": 0.405, "with_the_glass_edges_from": {"r2scan": {"electron_barrier_ev": 1.62, "hole_barrier_ev": 1.004}, "hse06": {"electron_barrier_ev": 1.936, "hole_barrier_ev": 1.542}, "dielectric_dependent_pbe0_at_rest": {"electron_barrier_ev": 2.235, "hole_barrier_ev": 1.784}}, "partly_crystallised_but_counted_with_the_rest": {"stacks": "0 of 10", "cells_of_the_glass": "0 of 6"}, "definitions": "The barrier for holes is the channel's valence edge less the insulator's, and that for electrons is the insulator's conduction edge less the channel's. By our own rule, the glass's valence edge passes over one filled level for every 20 anions, which in oxides usually puts it 0.2 to 0.7 eV under the highest, and with nitrogen can put it further. Its conduction edge passes over up to as many empty levels that are spread over fewer than ten atoms.", "run_times": ["r²SCAN and HSE06 on the channel's crystal in our DFT code (8 atoms): 44 s on 16 vCPUs (Intel Xeon).", "melt, quench and vibrations of the glass with PET-MAD, 6 runs (107 atoms): 1,400 to 2,606 s each on 4 vCPUs (AMD EPYC, Intel Xeon).", "r²SCAN relaxation of the glass in our DFT code, 6 runs (107 atoms): 253 to 746 s each on 16 vCPUs (AMD EPYC, Intel Xeon).", "levels of the glass in our DFT code, once with HSE06 and twice with dielectric-dependent PBE0, 6 runs (107 atoms): 296 to 709 s each on 16 vCPUs (Intel Xeon).", "melt and quench of the insulator on the channel with PET-MAD, 10 runs (239 atoms): 594 to 1,401 s each on 16 vCPUs (AMD EPYC, Intel Xeon).", "r²SCAN relaxation of the stack in our DFT code, 10 runs (239 atoms): 313 to 1,068 s each on 16 vCPUs (AMD EPYC, Intel Xeon)."]}